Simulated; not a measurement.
{"formula": "Ba2Pd5Si4", "space_group": "Cmce", "property": "optical response and colour of a metal", "method": {"name": "r²SCAN", "program": "dft", "known_error": "In our tests on 21 metals, its reflectance near 633 nm missed the measured one by 4 percentage points in the median, but by 19 to 28 in copper, TiN and AuAl₂, and in an earlier test by 38 in VN."}, "notes": ["The spectrum is that of independent particles, without local fields or spin–orbit coupling. The free electrons' damping isn't calculated, but taken as 0.1 eV. The transitions between bands are smeared by 0.1 eV, and their lifetimes, which would smooth peaks and dips, are left out.", "A reflectance is a flat surface's at normal incidence, and the colour is that of its mirror reflection in daylight. They and ε are means over polarisations. The film is free-standing and has that mean ε, and the sunlight is AM1.5G. The sphere is far smaller than the wavelength, and a value for a range is a mean over photon energy.", "The lowest plasmon is taken as the first energy at which ε₁ rises through zero with an ε₂ under 2, or under 5 if that zero is sharp. The strongest peak of energy loss can lie far higher. Over 8 eV ε₁ often grazes zero, so the plasmon can be many eV wide, and another zero could have counted. Its energy hasn't been tested against measurement."], "values": {"unscreened_plasma_energy_of_free_electrons_eV": 2.93, "least_unscreened_plasma_energy_over_polarisations_eV": 2.45, "polarisation_of_plasmon_and_onset": "along c", "lowest_plasmon_eV": 12.19, "interband_onset_eV": null, "reflectance_percent": {"450 nm": 35, "550 nm": 42, "633 nm": 51, "650 nm": 52}, "permittivity_at_633_nm": {"ε1": -1.4, "ε2": 13}, "interband_ε2": {"0.5 eV": 48, "0.75 eV": 27, "1 eV": 18, "1.25 eV": 16, "1.5 eV": 19, "2 eV": 12, "3 eV": 8.3, "5 eV": 6.6}, "plasmonic_quality_−ε1/ε2_at_633_nm": 0.11, "colour_CIELAB": {"L*": 72, "a*": 3, "b*": 9, "C*": 10}, "sunlight_absorbed_by_an_opaque_piece_percent": 50, "daylight_through_a_10_nm_film_percent": 38, "width_of_hyperbolic_range_eV": 0.0, "absorption_of_a_small_sphere_in_water_um2_per_um3": {"400 to 700 nm": 22, "700 to 1350 nm": 7.2}, "mean_interband_ε2_from_800_to_2500_nm": 23}, "structure": {"cell": {"a": 11.027, "b": 13.892, "c": 5.76}, "sites": [["Ba", "8f", 0, 0.1444, 0.4636], ["Pd", "4a", 0, 0, 0], ["Pd", "8e", 0.25, 0.0251, 0.25], ["Pd", "8e", 0.25, 0.2283, 0.25], ["Si", "16g", 0.1765, 0.1226, 0.9364]], "relaxed_in": "r²SCAN", "starting_structure": "a guess, made by putting other elements into another crystal's structure, and relaxing or resizing it with learned potentials"}, "ground_state": {"method": "r²SCAN", "program": "dft", "energy_above_hull_meV_per_atom": 0, "magnetic_order": "none"}, "notes_on_the_results": {"notes": ["The free electrons' plasma energy is 2.93 eV (2.7 along a, 2.4 along b and 3.5 along c). The plasmon is given for light polarised along c, where the crystal conducts best. That polarisation's ε₁ first rises through zero at 1.17 eV, but with an ε₂ of 17 that is too damped to count as a plasmon. The lowest zero that is sharp, or has little loss, is the plasmon at 12.19 eV.", "For light polarised along c, the ε₂ of the transitions between bands is already over 1 at 0.3 eV, the lowest energy that is looked at, so no onset is given. A clear window, in which it stays under 1 just above the plasmon, is looked for only where the plasmon lies under 5 eV.", "At 633 nm, by axis, ε is −2.7 + 10i along a, 2.7 + 17i along b and −4.3 + 11i along c. Depending on the polarisation, it reflects 49% along a, 49% along b and 54% along c, a contrast of 5 points.", "The absorption of a small sphere of it in water has no strong, clear peak between 0.5 and 5 eV, but rises to 63 μm² per μm³ by 5 eV. The sphere's plasmon needs ε₁ near −3.5 and a small ε₂.", "From 6.00 eV to 8 eV, the highest that is looked at, ε₁ is negative for one polarisation and positive for another, and that is the widest of several such stretches. But to count as hyperbolic it has to be larger in size than ε₂ in both, and no such range is 0.05 eV wide. Within that stretch it comes nearest at 7.80 eV, where ε is 0.56 + 4.2i along a, −0.71 + 4.4i along b and 0.16 + 3.6i along c."]}, "run_times": {"this_property": ["r²SCAN single point with independent-particle optics (22 atoms, 128 k-points, 324 bands, k·p interpolation between the k-points): 2.0 min on 16 vCPUs (Intel Xeon)."]}}